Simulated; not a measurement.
{"formula": "MnScInS4", "space_group": "Imma", "property": "magnetic ground state among collinear orders", "method": {"name": "r²SCAN", "program": "dft", "known_error": "On metals of V to Ni other than oxides and halides in our tests, it told rightly whether a magnet has a net moment or is an antiferromagnet in 82 of 96, made strong magnets' net moments 14% too large on average, and gave moments to 13 of 22 that have no magnetic order. Its competing phases and elements may have used one too. Put on one zero, their energies agreed within 0.13 meV per atom in nine of ten, but about one magnetic run in fifty ended in another state."}, "notes": ["The moments are spins alone, and a site's is that within a sphere whose radius is about 0.4 of its atom's shortest bond.", "r²SCAN can give a metal moments that are too large, or that the real one lacks, and can choose the wrong order."], "caution": "Some of these results are doubtful; see the notes after them.", "structure": {"cell": {"a": 7.502, "b": 7.579, "c": 10.731}, "sites": [["Mn", "4c", 0.25, 0.25, 0.25], ["Sc", "4a", 0, 0, 0], ["In", "4e", 0, 0.25, 0.6342], ["S", "8h", 0, 0.0216, 0.2397], ["S", "8i", 0.2352, 0.25, 0.0067]], "relaxed_in": "r²SCAN", "starting_structure": "a calculated one from the Alexandria database"}, "values": {"magnetic_order": "antiferromagnetic", "kind_of_order_is_decided_in_this_method": true, "net_moment_μB_per_formula_unit": 0.0, "site_moments_μB": {"Mn": [4.32, -4.32]}, "list_of_orders": [{"order": "the ground state's order (spins opposed in all of the Mn–Mn pairs at 3.75 Å and none at 6.57 Å)", "energy_meV_per_magnetic_atom": -18.1}, {"order": "spins opposed in half of the Mn–Mn pairs at 3.75 Å and half at 6.57 Å", "energy_meV_per_magnetic_atom": -15.0}, {"order": "spins opposed in none of the Mn–Mn pairs at 3.75 Å and all at 6.57 Å", "energy_meV_per_magnetic_atom": -14.2}, {"order": "spins opposed in all of the Mn–Mn pairs at 3.75 Å and half at 6.57 Å", "energy_meV_per_magnetic_atom": -13.9}, {"order": "parallel spins", "energy_meV_per_magnetic_atom": 0}]}, "ground_state": {"method": "r²SCAN", "program": "dft", "energy_above_hull_meV_per_atom": 27}, "notes_on_the_results": {"notes": ["By their coarse meshes of k-points, the list's energies can be several meV off.", "Spins are opposed in all of the Mn–Mn pairs at 3.75 Å. The spins form alternating (100) layers, 3.8 Å apart.", "This is the lowest state found from seven collinear starts. The list's distances and energies, per Mn, are from rougher runs with fewer k-points, on the structure relaxed from parallel spins. With the full k-points, and relaxed only where that promised a gain, this state lies 18.1 meV per Mn below parallel spins. Relaxing this order promised next to no gain, so its structure is the one to which the parallel start relaxed. The list leaves out further states, from −12.9 up.", "The ground state's bands, in r²SCAN, touch or overlap only slightly, and that functional can close a real gap."]}}